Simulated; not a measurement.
{"formula": "Au7Al", "space_group": "Fm-3m", "property": "Bader charges", "method": {"name": "r²SCAN, with Bader's analysis of the density", "program": "our DFT code", "known_error": "In our tests on over 100 crystals, our DFT code's and VASP's mean charges of an element differed by 0.01 e in the median, and by about 0.3 e at most, in perchlorates, where our DFT code's match a calculation with all the electrons."}, "notes": ["Sites are numbered by element in the order of the structure's list, and are given only where an element's atoms differ by 0.05 e or more.", "A Bader charge is not an oxidation state: in a salt it's usually smaller, and in an alloy it also counts how the atoms share the space.", "Our own script averages the atoms' charges, and gives any maximum of the density on a bond between two like atoms of a non-metal or metalloid to those atoms.", "Electrons between the atoms, as in an electride, count as an atom's unless the density has a maximum there.", "The values leave out spin–orbit coupling."], "structure": {"cell": {"a": 8.199}, "sites": [["Au", "4a", 0, 0, 0], ["Au", "24d", 0, 0.25, 0.25], ["Al", "4b", 0.5, 0.5, 0.5]], "relaxed_in": "r²SCAN", "starting_structure": "a calculated one from the Alexandria database"}, "values": {"mean_charges_e": {"Au": -0.21, "Al": 1.5}, "charges_of_unlike_sites_e": {"Au1": 0.01, "Au2": -0.25}, "mean_basin_volumes_Å3": {"Au": 18.3, "Al": 9.4}}, "ground_state": {"method": "r²SCAN", "program": "our DFT code", "energy_above_hull_meV_per_atom": 52, "magnetic_order": "none"}, "run_times": {"this_property": ["Our DFT code, r²SCAN single point with Bader charges (8 atoms, 9×9×9 k-mesh): 13 s on 4 vCPUs (AMD EPYC)."]}}